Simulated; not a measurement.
{"formula": "KTl2TiBr6", "space_group": "P-1", "property": "magnetic ground state among collinear orders", "method": {"name": "r²SCAN+U+rVV10 (U = 1.4 eV on Ti)", "program": "dft", "known_error": "On oxides and halides with a U in our tests, it told rightly whether a magnet has a net moment or is an antiferromagnet in 158 of 184, missed measured ordered moments by 0.3 μB on average, and gave an order to 10 of 11 that really have none. Its competing phases and elements may have used any of our builds. Put on one zero, their energies agreed within 0.13 meV per atom in nine of ten, but about one magnetic run in fifty ended in another state."}, "notes": ["The moments are spins alone, and a site's is that within a sphere whose radius is about 0.4 of its atom's shortest bond.", "The values with spin–orbit coupling rest on a further run, with no atom moved and the spins started along c. All the others leave it out.", "In our tests on five chlorides and bromides, the gap in r²SCAN with a U was up to 1.5 eV too narrow.", "A U can give moments to a compound with one d electron that really has none, as it does the metal SrVO₃, and VO₂, whose ions really pair.", "With a U, an order of the d orbitals can distort a crystal far more than it really does."], "caution": "Some of these results are doubtful; see the notes after them.", "values": {"magnetic_order": "ferromagnetic", "kind_of_order_is_decided_in_this_method": false, "net_moment_μB_per_formula_unit": 1.0, "magnetisation_T": 0.035, "site_moments_μB": {"Ti": 0.88}, "with_spin_orbit": {"sizes_of_spin_moments_μB": {"Ti": 0.88}, "net_spin_moment_μB_per_formula_unit": 1.0}, "without_it_on_the_same_k_points": {"sizes_of_spin_moments_μB": {"Ti": 0.88}, "net_spin_moment_μB_per_formula_unit": 1.0}, "list_of_orders": [{"order": "spins opposed in all of the Ti–Ti pairs at 7.37 Å, all at 7.46 Å and none at 7.49 Å", "energy_meV_per_magnetic_atom": -0.1}, {"order": "spins opposed in none of the Ti–Ti pairs at 7.37 Å, all at 7.46 Å and none at 7.49 Å", "energy_meV_per_magnetic_atom": -0.1}, {"order": "spins opposed in all of the Ti–Ti pairs at 7.37 Å, none at 7.46 Å and none at 7.49 Å", "energy_meV_per_magnetic_atom": 0.0}, {"order": "spins opposed in all of the Ti–Ti pairs at 7.37 Å, all at 7.46 Å and all at 7.49 Å", "energy_meV_per_magnetic_atom": 0.0}, {"order": "parallel spins", "energy_meV_per_magnetic_atom": 0}]}, "structure": {"cell": {"a": 7.365, "b": 7.457, "c": 7.489, "alpha": 66.48, "beta": 66.64, "gamma": 66.59}, "sites": [["K", "1a", 0, 0, 0], ["Tl", "2i", 0.2643, 0.2561, 0.2677], ["Ti", "1h", 0.5, 0.5, 0.5], ["Br", "2i", 0.1779, 0.3682, 0.6893], ["Br", "2i", 0.3014, 0.8205, 0.6336], ["Br", "2i", 0.3719, 0.6944, 0.1796]], "relaxed_in": "r²SCAN+U+rVV10 (U = 1.4 eV on Ti)", "starting_structure": "a calculated one from the Alexandria database"}, "ground_state": {"method": "r²SCAN+U+rVV10", "program": "dft", "energy_above_hull_meV_per_atom": 19}, "notes_on_the_results": {"notes": ["By their coarse meshes of k-points, the list's energies can be several meV off.", "The crystal's relaxation began in space group R3 with 10 atoms in the primitive cell, and didn't keep that symmetry.", "The magnetic order is undecided, since the lowest states are too close to rank with confidence. One of them has opposed spins and no net moment, and the values are for another. The spins lie 7.4 Å or more apart and hardly couple, so they would be paramagnetic at all but the lowest temperatures.", "No state is clearly lower than this one, of those found from nine collinear starts. The list's distances and energies, per Ti, are from rougher runs with fewer k-points, on the structure relaxed from parallel spins. With the two compared states relaxed and with the full k-points, the best other state lies 0.1 meV per Ti lower. That is so slight that parallel spins are shown by convention. The gap depends on the order: in r²SCAN+U+rVV10 and on the same k-points, another state, with opposed spins and no net moment, has a gap that is 0.21 eV wider. The list leaves out further states, from 0.0 up.", "The electrons with a U may settle in several states, and this is the lowest that a search found in this cell. The orbitals with a U have less symmetry than the starting structure, and the atoms were free to follow. A run that starts from free atoms' orbitals, with high parallel spins, ends instead in a metal. That lies 41 meV per atom above the lowest state that a search of the orbitals finds, with both on a starting guess that a learned potential had relaxed and DFT hadn't."]}}